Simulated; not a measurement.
{"formula": "Ba3(AsO4)2", "space_group": "R-3m", "property": "point defect", "of": {"defect": "O vacancy", "site": ["O", "18h", 0.1595, 0.8405, 0.5659]}, "method": {"name": "HSE06 supercell at one k-point, with the atoms held where r²SCAN left them after a search in PBEsol, and corrected for its size", "program": "VASP 6.6.1, with our DFT code for the band gap and the permittivities, and pydefect 0.10.1 for the correction", "known_error": "Seven anion vacancies' levels were 0.5 eV from measured ones on average."}, "notes": ["Only the nearest neighbours are listed, so longer bonds may be left out.", "The remaining notes are on the crystal's structure and ground state.", "The gap in r²SCAN is typically 20 to 30% too narrow, by our tests."], "caution": "Some of these results are doubtful; see the notes after them.", "values": {"host_band_gap_eV": 6.28, "stable_charges": [2, 0], "further_charges_may_be_stable": true, "transition_levels": [{"charges": "+2/0", "above_valence_band_eV": 2.55, "below_conduction_band_eV": 3.73}]}, "structure": {"cell": {"a": 5.783, "c": 21.291}, "sites": [["Ba", "3a", 0, 0, 0], ["Ba", "6c", 0, 0, 0.2061], ["As", "6c", 0, 0, 0.4071], ["O", "6c", 0, 0, 0.3279], ["O", "18h", 0.1595, 0.8405, 0.5659]], "relaxed_in": "r²SCAN", "starting_structure": "a measured one from the Crystallography Open Database"}, "ground_state": {"method": "r²SCAN", "program": "our DFT code", "energy_above_hull_meV_per_atom": 0, "magnetic_order": "none"}, "notes_on_the_results": {"notes": ["Charges from +2 to 0 were calculated, in a supercell of 52 atoms whose images lie 9.7 Å apart. There, at one mean-value k-point, away from Γ, VASP relaxed seven defect structures with PBEsol, and then, with r²SCAN, the best at each charge that the defect held. A relaxation stops, often at its first step in the second functional, once it is predicted to gain under 4 meV more in the first or 8 meV in the second, and that gain is counted. One that runs out of steps may have up to 50 meV left. The size correction (after Kumagai and Oba) uses a static permittivity of 10 to 23 by axis. Of two sites it is on the one that is lowest at a charge of +2, by 0.19 eV in PBEsol. Its other charges were started only there, and on another site its levels may differ.", "VASP then ran HSE06 on three of the defect's structures and on the perfect cell, with the atoms held. Those are the states that were stable in r²SCAN or might become so, and the hybrid hasn't tested any other charge. The valence-band top is the perfect cell's highest level, moved by r²SCAN's step from its k-point to the true top, and the gap of 6.3 eV is HSE06's by our DFT code.", "As the Fermi level rises through the gap, the defect's charge goes from +2 to 0. (+2/0) lies 2.55 eV above the valence-band top and 3.73 eV below the conduction-band bottom. It takes more than one electron at once (negative U), and there the charge +1 lies 0.53 eV higher. No negative state was found to be stable in the gap.", "Counting from the valence-band top, the study from r²SCAN's energies, in the same gap, has (+2/0) at 2.43 eV.", "At a charge of +2, one O atom nearby moves 1.0 Å towards the site, and then has 2 As at 1.82 to 1.89 Å, while 2 other O atoms move 0.5 to 0.7 Å. At a charge of 0, its nearest As (at first 1.70 Å away) moves about 0.15 Å inwards.", "No run was made at a negative charge, since the search stops where PBEsol shows no level of the defect's own for more electrons, so such a state isn't ruled out.", "HSE06 often makes so wide a gap too narrow, by a few tenths of an eV or, in the widest, by over 2 eV, so levels may lie further from one edge or both than is given, and one just inside the true gap may be missed."]}, "run_times": {"this_property": ["Our DFT code, r²SCAN single point (13 atoms, 4×4×4 k-mesh): 7 s on 4 vCPUs (AMD EPYC).", "Our DFT code, HSE06 single point with band energies (13 atoms, 25 k-points, bands at 1 k-point): 20 s on 16 vCPUs (AMD EPYC).", "Our DFT code, r²SCAN single point with band energies (13 atoms, 108 k-points, bands at 4 k-points): 11 s on 4 vCPUs (AMD EPYC).", "Our DFT code, r²SCAN DFPT Γ-point phonons, permittivity and Born charges with their ground state (13 atoms, 4×4×4 k-mesh, further k-points of its own for the field's response): 24 s on 16 vCPUs (AMD EPYC).", "pydefect, finite-size charge corrections, 9 runs: 2 to 3 s each on 4 vCPUs, summing to 19 s.", "Its runs, timed or not, include those on the perfect crystal, and the semilocal search for the defect's structures."]}}